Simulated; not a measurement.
{"kind": "the pinning of a ferroelectric domain wall by a point defect", "material": "Hf₀.₅Zr₀.₅O₂ (ordered, in planes that alternate along c)", "phase": "the polar orthorhombic phase (Pca2₁), with its long axis a, its polar and spacer layers of oxygen stacked along b, and its polar axis c. Its non-polar parent is taken as the cubic fluorite", "condition": "on its own relaxed lattice", "wall": "180° wall on (100), with the tetragonal pattern reversed and the polar layers in register", "domains": "B is A under the operation (a,b,−c) about a cation's site of the cubic fluorite. The tetragonal pattern is the oxygen columns' alternating shift along a.", "route": "As the wall moves, the threefold oxygens pass through the cations' plane, into the next tetrahedron along c.", "defect": "Al in place of Hf paired with a vacancy of O, with a charge of +1", "site": "at (0, 0, 0) and (−0.25, −0.25, 0.25) of the non-polar parent's cell. The oxygen's site has 3 cation neighbours in A and 3 in B", "method": "Plane-wave PAW DFT at 0 K, with no applied field and no zero-point energy, in our DFT code, whose builds are named with the runs below. The main method is r²SCAN+rVV10, on whose forces the structures were relaxed. The periodic cell has 192 sites and two walls, and is 42 Å long. Its vectors are held at the clean cell's, midway through a step. The defect repeats every 7.1 Å along the wall, one to 51 Å², and every energy is for that area. A uniform background balances its charge, with no correction. Its images make a charged sheet, whose field can attract a wall that is more polarisable than a domain. One wall was put at 6 places, 2.6 Å apart. At each, the defect began on its own site, wherever the switching had carried that, and its diffusion wasn't searched. Deep in a domain the defect lies 11.1 Å or more from either wall. Each time DFT relaxed it, the learned potential PET-MAD then relaxed 11 shaken copies, and DFT tried the lowest other forms that it found, and those from the wall's other places, if any. PET-MAD also relaxed up to 24 starts each time with one nearby oxygen moved by about 1 Å. DFT tried up to three low forms from those, and any like forms from the other places, short of a hop, which lowered none of the structures. Switching carries one part of the defect along, and a wall that leaves it behind wasn't calculated. A wall's stated distance leaves out any slide or lean of under a fifth of a step. At its lowest place, the host's moves and any empty site count from a clean cell whose wall lies only about there, which can shift them by 0.1 Å or more. A climbing elastic band joins each place to the next. It began on the clean wall's path, and on another too where PET-MAD found a lower one from other orders of the moving rows. The values in r²SCAN, PBEsol, LDA and HSE06 are single points on the main method's structures, stretched to each one's own lattice, which tend to agree better than separate relaxations would. Our DFT code's energies are on a shifted 2×2×1 k-mesh, at a cutoff of 540 eV (510 in HSE06). Its search for lower electronic states was on for each of those points, which were closed shells, without spin.", "numerical_checks": "For 55 cases in AlN, GaN and ZnO, a cell of 1.5 or 2 times the area, with longer columns, changed 54 bindings by 0.012 eV on average (7% of their mean size, and 0.15 eV at most, though some under 0.04 eV rose by half or more), and one by 0.22 eV, or 46% (GaN's N vacancy with a charge of +3, which took another form in the wider cell). But the barrier through the defect, less the clean wall's, fell in 46 of the 47 that have one, on average by about 100% of its mean size, and in nine enough to change its sign. For three defects in PbTiO₃, at 2.25 times the area, those two changes were 27% and 87%. For six at HfO₂'s Pbca wall, at twice the area, they were 7% and 104%, and for a charged vacancy the second changed sign. At another of HfO₂'s (010) walls three bindings fell by 8 to 38%, most for a charged vacancy that had held the wall partway through a step. So barriers, and such bindings, hold only for the cell that is named. Other walls of fluorites, and the niobates, hadn't been compared so. In 16 cases VASP's bindings on the same structures differed by 4% on average. Three times as many shaken copies changed none of 15 defects in AlN, HfO₂ and PbTiO₃ by over 1 meV, but shakes can miss a lower form altogether. Only fluorites can have had such starts, and the method says if they did. ", "series": ["The 180° wall on (100), with the tetragonal pattern reversed and the polar layers in register, moving so that the threefold oxygens pass through the cations' plane, into the next tetrahedron along c, in Hf₀.₅Zr₀.₅O₂ (ordered, in planes that alternate along c), on its own relaxed lattice, with a defect at (0, 0, 0) and (−0.25, −0.25, 0.25) of the non-polar parent's cell, in a supercell of 192 sites, changing the defect", "The 180° wall on (100), with the tetragonal pattern reversed and the polar layers in register, moving so that the threefold oxygens pass through the cations' plane, into the next tetrahedron along c, with Al in place of a cation paired with a vacancy of O, with a charge of +1, at (0, 0, 0) and (−0.25, −0.25, 0.25) of the non-polar parent's cell, in a supercell of 192 sites, changing the crystal"], "lab_check": "No measured wall energy, barrier or binding energy was found for HfO₂ or ZrO₂, so these values are unchecked. Of the first twelve 180° walls calculated in Hf₀.₅Zr₀.₅O₂, the main method's lowest is the one that is locally Pbca, which is the one that has been imaged (PMC8814215). That is a weak test, since earlier calculations agree. A preprint's line scans find more La at two of HfO₂'s walls than in the domains (arXiv:2603.15041), and our mark, set beforehand, was that La paired with a vacancy binds by over 0.05 eV at more than half of the walls. It does so at four of the six that were calculated, one of them by only 0.07 eV, and the other two give no binding, since the vacancy hops. That too is weak, as it tests only a sign, and our rule for telling a hop was settled after those runs.", "doubts": ["Some of these results are doubtful; see the notes after them."], "frame": "The wall lies in the xy plane, with the domain A above it and B below, and a step moves it upwards, so that B grows. From the non-polar parent, A's cations are shifted against its anions towards +x, and B's towards −x, and at a 90° wall both towards +z as well. A row is a line of atoms along x.", "meanings": "The binding energy is how far the lowest of the wall's places lies below the defect deep in the domain that it prefers. It's about zero or negative for a defect that repels the wall. It's counted from the named site, and another may be far lower even in a domain. The highest climb is the largest rise from any place to a later one as the wall passes, where steps beyond those calculated are taken to have the clean barrier.", "binding_energy_eV": {"r²SCAN+rVV10": 0.738, "r²SCAN": 0.701, "PBEsol": 0.703, "LDA": 0.739, "HSE06": 0.689}, "energy_deep_in_B_less_that_deep_in_A_eV": {"r²SCAN+rVV10": -0.017, "r²SCAN": -0.02, "PBEsol": -0.016, "LDA": -0.014, "HSE06": -0.022}, "clean_wall's_barrier_eV": {"r²SCAN+rVV10": 0.112, "r²SCAN": 0.105, "PBEsol": 0.116, "LDA": 0.138, "HSE06": 0.106}, "highest_climb_to_pass_the_defect_upwards_and_downwards_eV": {"r²SCAN+rVV10": [0.969, 1.096], "r²SCAN": [0.926, 1.085], "PBEsol": [0.933, 1.029], "LDA": [0.991, 1.048], "HSE06": [0.92, 1.079]}, "agreement": "The methods agree on the sign of the defect's binding energy to the wall, and span 7% of the largest value. The methods agree on the sign of the highest climb to pass the defect, in the harder direction, less the clean wall's barrier, and span 8% of the largest value.", "as_the_wall_passes": {"states": ["defect deep in A", "wall 5.9 Å below the pair's middle", "top of band 1", "wall 3.2 Å below the pair's middle", "top of band 2", "wall 0.6 Å below the pair's middle", "top of band 3", "wall 4.7 Å above the pair's middle", "top of band 4", "wall 7.2 Å above the pair's middle", "defect deep in B"], "energies_eV": {"r²SCAN+rVV10": [0.0, 0.05, 0.283, 0.186, 0.341, -0.755, 0.18, 0.167, 0.214, 0.052, -0.017], "r²SCAN": [0.0, 0.062, 0.307, 0.221, 0.364, -0.721, 0.175, 0.164, 0.205, 0.05, -0.02], "PBEsol": [0.0, 0.037, 0.256, 0.153, 0.309, -0.72, 0.179, 0.164, 0.213, 0.05, -0.016], "LDA": [0.0, 0.024, 0.243, 0.119, 0.295, -0.753, 0.19, 0.169, 0.238, 0.052, -0.014], "HSE06": [0.0, 0.061, 0.314, 0.226, 0.368, -0.711, 0.177, 0.172, 0.209, 0.055, -0.022]}}, "in_r²SCAN+rVV10": {"clean_wall_energy_mJ_per_m2": 250, "single_domain": {"lattice_Å": {"a": 5.251, "b": 5.039, "c": 5.063}, "change_of_polarisation_as_the_wall_passes_by_Berry_phases_µC_per_cm2": 134.4}, "deep_in_A": {"Al in place of Hf": {"distances_to_the_nearest_counter_ions_Å": [1.83, 1.84, 1.88, 1.9, 1.95, 2.9, 3.34, 3.63], "Bader_charge": 2.58}, "a vacancy of O": {"distances_of_the_nearest_counter_ions_from_the_empty_site_Å": [2.32, 2.4, 2.48, 3.24]}, "from_the_first_part_to_the_second_Å": [0.95, -1.89, -1.31], "furthest_move_of_a_host_atom": "O, by 0.39 Å"}, "deep_in_B": {"Al in place of Hf": {"distances_to_the_nearest_counter_ions_Å": [1.83, 1.84, 1.88, 1.9, 1.95, 2.91, 3.33, 3.63], "Bader_charge": 2.58}, "a vacancy of O": {"distances_of_the_nearest_counter_ions_from_the_empty_site_Å": [2.32, 2.4, 2.49, 3.24]}, "from_the_first_part_to_the_second_Å": [-0.95, -1.89, -1.31], "furthest_move_of_a_host_atom": "O, by 0.39 Å"}, "at_the_lowest_of_the_wall's_places": {"Al in place of Hf": {"distances_to_the_nearest_counter_ions_Å": [1.86, 1.89, 1.9, 1.93, 2.01, 2.48, 3.17, 3.3], "Bader_charge": 2.59}, "a vacancy of O": {"distances_of_the_nearest_counter_ions_from_the_empty_site_Å": [2.19, 2.25, 2.52, 3.08]}, "from_the_first_part_to_the_second_Å": [0.26, -2.03, -0.93], "furthest_move_of_a_host_atom": "O, by 0.74 Å"}}, "from_the_last_filled_level_to_the_first_empty_one_on_the_k-mesh_deep_in_A_deep_in_B_and_at_the_lowest_place_eV": {"about": "The charged sheet bends the bands across this cell, which can narrow these by 1 eV or more, and in a squat cell its images can widen them. So they're neither the crystal's gap nor a lone defect's level.", "r²SCAN+rVV10": [3.58, 3.38, 4.09], "HSE06": [4.68, 4.47, 5.14], "with_the_walls_and_no_defect": {"r²SCAN+rVV10": 4.36, "HSE06": 5.48}}, "structure_in_r²SCAN+rVV10": {"about": "The atoms within 3.9 Å of the first-named part of the defect at the lowest of the wall's places, in Å from it.", "atoms": ["Al 0.000 0.000 0.000", "O 0.692 -1.149 1.291", "O -1.203 1.079 0.981", "O -1.469 -1.188 -0.232", "O 1.133 0.539 -1.468", "O 1.235 1.270 0.958", "O -1.334 1.108 -1.778", "O 0.270 3.025 -0.893", "Zr 2.490 -0.132 2.056", "Hf 0.029 2.211 2.427", "O 1.690 -1.945 -2.066", "Zr -2.486 2.138 -0.471", "Zr 2.375 2.262 -0.481", "Zr -2.541 -0.088 2.136", "O 3.149 -1.090 0.206", "Hf 0.144 2.133 -2.783", "Hf 0.002 -2.783 2.355", "O -0.567 -1.211 -3.498", "O 1.254 0.836 3.484", "O -1.815 -1.823 2.800", "Zr -2.688 -2.777 -0.481", "Zr 2.474 -0.231 -3.005"]}, "notes_on_the_results": {"doubts": ["At 1 of its places the flat wall was no minimum, and all or part of it moved with no barrier.", "Band 3 has a well on its way. Between its images the highest climbs, upwards and downwards, are 0.94 and 0.07 eV in r²SCAN+rVV10, while the other values count only its top and its ends."]}, "run_times": ["r²SCAN+rVV10 relaxation of the unit cell in our DFT code, with starts or steps proposed by the learned potential PET-MAD, and its Berry phases (12 atoms): 55 s on 8 vCPUs (AMD EPYC).", "r²SCAN+rVV10 relaxations and elastic bands of a clean wall in our DFT code, with starts or steps proposed by the learned potential PET-MAD and a rough term for long-range fields (96 atoms): 1,049 s on 16 vCPUs (AMD EPYC).", "r²SCAN+rVV10 single points in our DFT code, with a search for lower electronic states, 3 runs (96 to 192 atoms): 514 to 3,228 s each on 16 vCPUs (AMD EPYC, Intel Xeon).", "r²SCAN+rVV10 relaxations and elastic bands of the clean wall in the defect's cell, in our DFT code, with starts or steps proposed by the learned potential PET-MAD (192 atoms): 2,527 s on 32 vCPUs (AMD EPYC).", "r²SCAN+rVV10 relaxations of the defect with the wall at one place, in our DFT code, with starts or steps proposed by the learned potential PET-MAD, 8 runs (191 atoms): 263 to 1,047 s each on 16 vCPUs (AMD EPYC, AMD EPYC 9R45, Intel Xeon, Intel Xeon Platinum 8259CL, Intel Xeon Platinum 8488C).", "r²SCAN+rVV10 relaxations in our DFT code, where the defect's forms at the wall's places differed, from each other's (191 atoms): 1,862 s on 16 vCPUs (Intel Xeon).", "a search by the learned potential PET-MAD for forms of the defect with one anion moved far, and r²SCAN+rVV10 relaxations in our DFT code of any low ones, 8 runs (191 atoms): 155 to 1,112 s each on 16 vCPUs (AMD EPYC, AMD EPYC 9R45, Intel Xeon, Intel Xeon 6975P-C, Intel Xeon Platinum 8488C).", "r²SCAN+rVV10 elastic bands of one step of the wall, in our DFT code, with starts or steps proposed by the learned potential PET-MAD, 4 runs (191 atoms): 1,718 to 5,840 s each on 16 vCPUs (AMD EPYC, AMD EPYC 9755, Intel Xeon).", "r²SCAN relaxation of the unit cell in our DFT code, with starts or steps proposed by the learned potential PET-MAD, and its Berry phases (12 atoms): 61 s on 8 vCPUs (AMD EPYC).", "r²SCAN single points in our DFT code, with a search for lower electronic states, 2 runs (191 to 192 atoms): 1,567 to 4,792 s each on 16 vCPUs (AMD EPYC, Intel Xeon).", "PBEsol relaxation of the unit cell in our DFT code, with starts or steps proposed by the learned potential PET-MAD, and its Berry phases (12 atoms): 62 s on 8 vCPUs (AMD EPYC).", "PBEsol single points in our DFT code, with a search for lower electronic states, 2 runs (191 to 192 atoms): 370 to 868 s each on 16 vCPUs (Intel Xeon).", "LDA relaxation of the unit cell in our DFT code, with starts or steps proposed by the learned potential PET-MAD, and its Berry phases (12 atoms): 55 s on 8 vCPUs (AMD EPYC).", "LDA single points in our DFT code, with a search for lower electronic states, 2 runs (191 to 192 atoms): 613 to 801 s each on 16 vCPUs (Intel Xeon).", "HSE06 relaxation of the unit cell in our DFT code, with starts or steps proposed by the learned potential PET-MAD (12 atoms): 60 s on 8 vCPUs (AMD EPYC).", "HSE06 single points in our DFT code, with a search for lower electronic states, 2 runs (191 to 192 atoms): 3,895 to 10,063 s each on 32 vCPUs (AMD EPYC)."]}